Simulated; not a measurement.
{"reaction": "SiPh4 → SiPh3 + Ph", "what": "Loss of Ph from tetraphenylsilane as a radical, in the gas", "ligands": {"Ph": "phenyl"}, "about": "Each species is calculated as one uncharged molecule in vacuum, in its lowest form found, whatever its form in a real solid, liquid or vapour. Molecules are chosen to fill series, and some have never been made.", "series": ["Loss of Ph from MPh4 as a radical, in the gas", "Loss of X from SiX4 as a radical, in the gas", "Loss of Ph from SiPhZ3 as a radical, in the gas"], "method": {"program": "The DFT code, in Gaussian basis sets, with all electrons and scalar relativity (X2C).", "structures": "Shapes, conformers and spins were searched with the learned potential OrbMol-v2. The lowest few of each spin were then relaxed in PBE0-D3(BJ), which also gave the harmonic vibrations. That used x2c-TZVPPall on C and H, and the energies' basis on other atoms.", "energies": "Single points on those structures, each with a search for lower electronic states, in x2c-TZVPPall (quadruple zeta from K on) with added diffuse functions, and with no counterpoise correction. Open shells are unrestricted, and so is a singlet where that lowers it. Each species has the spin that is lowest in ωB97M-V, which is the main method. ωB97M(2) is a double hybrid.", "thermal_terms": "An ideal gas at 1 bar, of rigid rotors with PBE0-D3(BJ)'s unscaled harmonic vibrations. The entropy of modes under about 100 cm⁻¹ is damped by Grimme's formula. Only one conformer counts, so entropies and free energies of floppy molecules are rough. All the methods share these terms, and the spin–orbit shift.", "charges_and_bond_orders": "Intrinsic charges and spin populations come from the DFT code's own form of intrinsic atomic orbitals, and bond orders are Wiberg–Mayer indices in similar orbitals.", "spin_orbit_coupling": "Only degenerate radicals' first-order lowering is counted, from their PBE0 orbitals, or for a free atom from the DFT code's built-in PBE atom."}, "check_against_measurements": "This reaction counts as unchecked, as the check had too few cases like it. On 36 measured main-group bond enthalpies (nearly all to H, halogens or alkyls, and none of them to Ga or In), ωB97M-V is off by a mean of 10 kJ/mol (3.1%), and passes the marks that were set beforehand.", "check_of_the_search": "Of 139 random reactions that were searched again, with 2.5 times the effort and other random starts, 0 of 263 species and 2 of 32 saddles came out over 4 kJ/mol lower. The largest fall in a barrier was 41 kJ/mol (13%). The reaction enthalpies moved by a mean of 0.1 kJ/mol (0.04%). That leaves out 1 whose repeat hadn't ended.", "products_less_reactants": {"enthalpy_at_298_K_kJ_per_mol": {"ωB97M-V": 431.0, "PBE0-D3(BJ)": 403.2, "r²SCAN-D4": 379.3, "ωB97M(2)": 432.3}, "agreement": "The 4 values agree on its sign. They span 53 kJ/mol, or 12% of ωB97M-V's.", "its_parts_kJ_per_mol": {"ωB97M-V electronic energy": 442.3, "spin–orbit shift": 0.0, "PBE0-D3(BJ) zero-point energy": -11.5, "heating to 298 K": 0.2}, "PBE0-D3(BJ)_entropy_at_298_K_J_per_mol_K": 204, "ωB97M-V_Gibbs_energy_at_1_bar_kJ_per_mol": {"298 K": 370, "500 K": 326, "700 K": 283}, "D3(BJ)_dispersion's_part_of_PBE0's_value_kJ_per_mol": 27.7}, "the_broken_bond_in_PBE0-D3(BJ)": {"ligand": "Ph", "distances_Å": {"Si–C": 1.873}, "bond_order": 0.87, "relaxed_force_constant_N_per_m": 290, "ligand's_intrinsic_charge_e": -0.27, "ligand's_Bader_charge_e": -0.71, "electronic_energy_to_part_the_unrelaxed_fragments_kJ_per_mol": 436, "their_relaxation_afterwards_kJ_per_mol": {"the rest": -9, "the ligand": -13}}, "ceilings_on_the_rate": {"method": "A rough ceiling, as no path was searched: the equilibrium constant, times the rate at which the two products would rejoin if every collision of hard spheres 5 Å across did so, and at most kT/h. A barrier to rejoining, a change of spin or the need to line up makes the real rate lower, perhaps by powers of ten. It's the forward rate alone, in the high-pressure limit, so a small molecule at a reactor's pressure can be far slower, and a surface far faster. The rates aren't checked against measurements, and an error of 10 kJ/mol changes one 8-fold at 300 °C. The methods share their entropies, whose error can be tenfold too, and isn't in the spread.", "200 °C": {"log10_of_the_rate_per_s": {"ωB97M-V": -27.0, "PBE0-D3(BJ)": -23.9, "r²SCAN-D4": -21.3, "ωB97M(2)": -27.1}, "spread_across_methods_in_powers_of_ten": 5.9, "in_ωB97M-V": {"set_by": "the products' parting", "ΔH_kJ_per_mol": 429, "log10_of_the_prefactor_of_exp(−ΔH/RT)_per_s": 20.4}}, "300 °C": {"log10_of_the_rate_per_s": {"ωB97M-V": -18.6, "PBE0-D3(BJ)": -16.1, "r²SCAN-D4": -13.9, "ωB97M(2)": -18.8}, "spread_across_methods_in_powers_of_ten": 4.8, "in_ωB97M-V": {"set_by": "the products' parting", "ΔH_kJ_per_mol": 428, "log10_of_the_prefactor_of_exp(−ΔH/RT)_per_s": 20.4}}, "400 °C": {"log10_of_the_rate_per_s": {"ωB97M-V": -12.8, "PBE0-D3(BJ)": -10.6, "r²SCAN-D4": -8.8, "ωB97M(2)": -12.9}, "spread_across_methods_in_powers_of_ten": 4.1, "in_ωB97M-V": {"set_by": "the products' parting", "ΔH_kJ_per_mol": 427, "log10_of_the_prefactor_of_exp(−ΔH/RT)_per_s": 20.4}}}, "species": [{"species": "SiPh4", "name": "tetraphenylsilane", "formula": "C24H20Si", "spin": "singlet", "starts_relaxed": {"by the learned potential": 32, "by DFT, until clearly higher": 1}, "in_PBE0-D3(BJ)": {"bonds_to_the_centre": [{"ligand": "Ph", "count": 4, "distances_Å": {"Si–C": 1.873}, "bond_order": 0.87, "relaxed_force_constant_N_per_m": 290, "ligand's_intrinsic_charge_e": -0.27}], "angles_degrees": {"C–Si–C": [108, 110]}, "centre's_charge_e": {"intrinsic": 1.08, "Bader": 2.85}, "dipole_moment_D": 0.0, "highest_filled_level_eV": -7.14, "orbital_gap_eV": 6.28, "zero_point_energy_kJ_per_mol": 961.6, "entropy_at_298_K_J_per_mol_K": 614, "strongest_harmonic_infrared_bands_[cm⁻¹,km/mol]": [[523, 270], [724, 292], [1145, 205], [3199, 88], [3209, 93]], "atoms_Å": "Si 0.000 0.000 0.000; C 1.832 -1.113 1.899; C 2.434 -2.142 2.608; C 1.999 -3.448 2.441; C 0.958 -3.721 1.565; C 0.359 -2.689 0.859; C 0.788 -1.368 1.010; H 2.174 -0.095 2.046; H 3.241 -1.923 3.297; H 2.468 -4.252 2.995; H 0.610 -4.739 1.436; H -0.464 -2.913 0.188; C -0.576 2.309 1.593; C -0.281 3.520 2.201; C 0.959 4.110 2.007; C 1.900 3.487 1.200; C 1.600 2.277 0.594; C 0.358 1.664 0.783; H -1.553 1.862 1.744; H -1.023 4.007 2.824; H 1.190 5.057 2.480; H 2.868 3.947 1.040; H 2.339 1.807 -0.046; C 1.341 -1.116 -2.271; C 1.819 -1.114 -3.573; C 1.668 0.014 -4.366; C 1.041 1.140 -3.851; C 0.566 1.132 -2.549; C 0.703 0.003 -1.737; H 1.474 -2.001 -1.658; H 2.316 -1.992 -3.968; H 2.042 0.018 -5.382; H 0.926 2.026 -4.464; H 0.090 2.024 -2.153; C -2.592 -0.080 -1.215; C -3.967 -0.267 -1.229; C -4.623 -0.677 -0.079; C -3.901 -0.906 1.084; C -2.527 -0.720 1.092; C -1.848 -0.300 -0.055; H -2.089 0.232 -2.123; H -4.526 -0.095 -2.141; H -5.697 -0.824 -0.089; H -4.408 -1.234 1.983; H -1.971 -0.916 2.003"}}, {"species": "SiPh3", "name": "triphenylsilicon", "formula": "C18H15Si", "spin": "doublet", "⟨S²⟩_in_ωB97M-V": 0.757, "starts_relaxed": {"by the learned potential": 32, "by DFT, until clearly higher": 1}, "in_PBE0-D3(BJ)": {"bonds_to_the_centre": [{"ligand": "Ph", "count": 3, "distances_Å": {"Si–C": 1.864}, "bond_order": 0.93, "relaxed_force_constant_N_per_m": 281, "ligand's_intrinsic_charge_e": -0.26}], "angles_degrees": {"C–Si–C": [113]}, "centre's_charge_e": {"intrinsic": 0.78, "Bader": 2.18}, "centre's_intrinsic_spin_population": 0.8, "dipole_moment_D": 0.76, "highest_filled_level_eV": -5.01, "orbital_gap_eV": 2.87, "zero_point_energy_kJ_per_mol": 719.5, "entropy_at_298_K_J_per_mol_K": 530, "strongest_harmonic_infrared_bands_[cm⁻¹,km/mol]": [[491, 105], [718, 107], [760, 68], [1132, 74], [3212, 67]], "atoms_Å": "Si 0.000 0.000 0.000; C -1.544 1.533 -1.857; C -2.624 1.765 -2.696; C -3.631 0.820 -2.813; C -3.552 -0.364 -2.093; C -2.470 -0.598 -1.261; C -1.448 0.348 -1.120; H -0.770 2.285 -1.767; H -2.682 2.692 -3.254; H -4.475 1.002 -3.467; H -4.334 -1.109 -2.184; H -2.416 -1.533 -0.712; C 1.926 1.590 -1.346; C 2.920 2.548 -1.453; C 3.350 3.231 -0.324; C 2.779 2.952 0.909; C 1.779 1.998 1.013; C 1.329 1.301 -0.113; H 1.607 1.056 -2.235; H 3.366 2.759 -2.418; H 4.131 3.978 -0.405; H 3.110 3.485 1.793; H 1.334 1.798 1.981; C -1.844 -0.241 2.173; C -2.208 -0.524 3.481; C -1.250 -0.926 4.399; C 0.075 -1.049 4.003; C 0.436 -0.773 2.695; C -0.515 -0.356 1.755; H -2.602 0.082 1.469; H -3.243 -0.425 3.785; H -1.534 -1.146 5.421; H 0.827 -1.367 4.715; H 1.473 -0.884 2.397"}}, {"species": "Ph", "name": "phenyl radical", "formula": "C6H5", "smiles": "[c]1ccccc1", "spin": "doublet", "⟨S²⟩_in_ωB97M-V": 0.759}], "run_times": ["search over shapes, conformers and spins, with the learned potential OrbMol-v2, 3 runs (11 to 45 atoms): 17 to 166 s each on 4 vCPUs (AMD EPYC).", "PBE0-D3(BJ) relaxations and vibrations, in the DFT code (45 atoms): 429 s on 32 vCPUs (Intel Xeon).", "single points in four functionals, with PBE0's charges and bond orders, in the DFT code (45 atoms): 290 s on 32 vCPUs (Intel Xeon).", "PBE0-D3(BJ) relaxations and vibrations, in the DFT code (34 atoms): 402 s on 16 vCPUs (AMD EPYC).", "single points in four functionals, with PBE0's charges and bond orders, in the DFT code (34 atoms): 231 s on 16 vCPUs (AMD EPYC).", "PBE0-D3(BJ) relaxations and vibrations, in the DFT code (11 atoms): 28 s on 4 vCPUs (AMD EPYC).", "single points in four functionals, with PBE0's charges and bond orders, in the DFT code (11 atoms): 41 s on 4 vCPUs (AMD EPYC).", "PBE0-D3(BJ) single points of the two unrelaxed fragments, in the DFT code (34 atoms): 20 s on 16 vCPUs (Intel Xeon)."]}